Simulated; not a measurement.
{"formula": "Gd5Si3", "space_group": "P6_3/mcm", "property": "relaxed structure and ground state", "method": {"name": "PBE", "program": "dft", "in_general": "The crystal is relaxed with density functional theory in a plane-wave PAW code, using PBE, a GGA functional, with spin. DFT starts from a learned potential's guess (PET-MAD or PET-OMat) where that lies near the starting structure, and from the starting structure too where the guess goes far. A few collinear magnetic orders are tried wherever a moment survives, and the relaxation keeps the starting symmetry unless such an order lowers it. All this is at 0 K, for perfectly ordered crystals, without zero-point energy, spin–orbit coupling, a Hubbard U or long-range dispersion forces."}, "structure": {"cell": {"a": 8.587, "c": 6.395}, "sites": [["Gd", "4d", "1/3", "2/3", 0], ["Gd", "6g", 0.2575, 0, 0.25], ["Si", "6g", 0.6126, 0, 0.25]], "relaxed_in": "PBE", "starting_structure": "a measured one from the Crystallography Open Database", "before_relaxation": {"space_group": "P6_3/mcm", "cell": {"a": 8.513, "c": 6.421}, "sites": [["Gd", "4d", "1/3", "2/3", 0], ["Gd", "6g", 0.2424, 0, 0.25], ["Si", "6g", 0.6044, 0, 0.25]]}}, "values": {"volume_Å3_per_atom": 25.52, "density_g_per_cm3": 7.08, "formation_energy_eV_per_atom": -0.671, "band_gap_eV": 0.0, "magnetic_order": "ferromagnetic", "net_spin_moment_μB_per_formula_unit": 37.46, "largest_atomic_spin_moment_μB": 7.16}, "measured": ["Measured at an unlisted temperature: a = 8.513 Å and c = 6.421 Å (Journal of Solid State Chemistry 177, 415, 2004; COD 1533596). The relaxed volume is 1.3% larger. In the measured cell, the relaxed fractional coordinates put every atom within 0.13 Å of its measured place."], "notes_on_the_results": {"notes": ["Relaxed Gd₅Si₃: space group P6_3/mcm, 16 atoms in the primitive cell, 25.52 Å³ per atom, 7.08 g/cm³", "Neighbours: Gd1 has 6 Si at 3.10 Å and 8 Gd (2 at 3.20 and 6 at 3.61 Å). Gd2 has 5 Si (2 at 2.93, 1 at 3.05 and 2 at 3.39 Å) and 4 Gd at 3.61 Å. Si has 9 Gd at 2.93 to 3.39 Å. The shortest Si–Si distance is 3.74 Å.", "Formation energy: −0.671 eV per atom, from hcp Gd (space group P6_3/mmc, antiferromagnetic in PBE, unlike the real metal) and Si (space group Fd-3m).", "Magnetism: ferromagnetic, with a net moment of 37.46 μB per formula unit (μ₀M = 2.138 T). The moments within atomic spheres, whose radii are about 0.4 of each atom's shortest bond and so grow with it, are Gd1 7.16, Gd2 7.13, Si −0.08 μB.", "This is the lowest state found from ten collinear starts. On the structure relaxed from parallel spins, rougher runs with fewer k-points give the states these energies in meV per Gd, by the share of pairs that are opposed: parallel, 0; all of Gd1–Gd1 at 3.20 Å, half of Gd1–Gd2 at 3.61 Å and none of Gd2–Gd2 at 3.89 Å, +25; half of Gd1–Gd1 at 3.20 Å, 1/4 of Gd1–Gd2 at 3.61 Å and half of Gd2–Gd2 at 3.89 Å, +33. With each relaxed and with the full k-points, the best other state lies 24 meV per Gd higher. The list leaves out further states, from +34 up.", "Band gap (PBE): none, so it is a metal. The density of states at the Fermi level, averaged over about 0.1 eV, is 0.65 per eV per atom. Its spin polarisation is 16%, in favour of the majority spin."]}, "run_times": {"this_calculation": ["PBE single point, 8 runs (16 atoms, spin-polarised): from 16 s to 42 s (both of those: 96 k-points, light settings) on 4 vCPUs (AMD EPYC), summing to 3.4 min.", "PBE single point, 5 runs (spin-polarised): from 18 s (32 atoms, 48 k-points, light settings) to 55 s (16 atoms, 288 k-points) on 16 vCPUs, summing to 2.9 min.", "PBE relaxation, 2 runs (16 atoms, 150 k-points, spin-polarised, 5 steps): 18 to 49 s each on 16 vCPUs (AMD EPYC).", "PBE single point with band energies (16 atoms, 288 k-points, bands at 78 k-points, spin-polarised): 59 s on 16 vCPUs (Intel Xeon).", "Together these used 94 vCPU-minutes."]}}